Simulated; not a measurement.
{"formula": "Y4Ru2CuZn", "space_group": "R-3m", "property": "plasma frequency and Fermi velocity", "method": {"name": "r²SCAN", "program": "The DFT code and BoltzTraP2 26.3.1", "known_error": "In our tests on 28 metals, its plasma frequencies missed the measured ones by 13% in the median and were mostly too high, most of all in the magnets Fe and FeSn, at 1.7 and 2.6 times the measured."}, "notes": ["BoltzTraP2 interpolated the bands from 144 irreducible k-points. The sums over the Fermi surface are at 300 K, without spin–orbit coupling. The plasma frequency is Drude's, unscreened. All electrons are taken to have one mean free path λ, which isn't calculated. Correlations that make electrons heavier are left out."], "values": {"plasma_frequency_eV": 4.71, "rms_fermi_velocity_1e5_m_per_s": 5.19, "resistivity_times_mean_free_path_1e-16_ohm_m2": 12.2, "lowest_plasma_frequency_eV": 4.65, "highest_plasma_frequency_eV": 4.74, "resistivity_times_mean_free_path_along_best_axis_1e-16_ohm_m2": 12.0, "resistivity_times_mean_free_path_along_worst_axis_1e-16_ohm_m2": 12.6}, "structure": {"cell": {"a": 4.872, "c": 23.876}, "sites": [["Y", "6c", 0, 0, 0.1235], ["Y", "6c", 0, 0, 0.3736], ["Ru", "6c", 0, 0, 0.2493], ["Cu", "3a", 0, 0, 0], ["Zn", "3b", 0, 0, 0.5]], "relaxed_in": "r²SCAN", "starting_structure": "a calculated one from the Alexandria database"}, "ground_state": {"method": "r²SCAN", "program": "dft", "energy_above_hull_meV_per_atom": 21, "magnetic_order": "none"}, "notes_on_the_results": {"notes": ["The plasma frequency is 4.74 eV in the ab plane and 4.65 along c, with a root mean square of 4.71. On their own k-mesh, these sums have 0.64 states per eV and atom at the Fermi level.", "The resistivity times λ is 12.0 × 10⁻¹⁶ Ω m² in the ab plane and 12.6 along c, with a harmonic mean of 12.2."]}, "run_times": {"this_property": ["r²SCAN single point with band energies, 2 runs (8 atoms, 256 k-points): 13 s (bands at 58 k-points) and 25 s (bands at 144 k-points) on 4 vCPUs (AMD EPYC).", "r²SCAN single point with band energies (8 atoms, 256 k-points, bands at 320 k-points): 12 s on 16 vCPUs (AMD EPYC).", "BoltzTraP2, band interpolation and Boltzmann transport, 2 runs (8 atoms, 4 bands): 6 s (58 irreducible k-points) and 6 s (144 irreducible k-points) on 4 vCPUs (AMD EPYC).", "Together these used 6.5 vCPU-minutes."]}}